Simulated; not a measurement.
{"formula": "Mg2Ge", "space_group": "Fm-3m", "property": "the elastic constants, and the bulk, shear and Young's moduli, in a hybrid", "method": {"name": "small strains in a hybrid, starting from the crystal as relaxed in PBE0", "program": "dft", "run_in": "PBE0", "as_run": ["The DFT code strained the relaxed crystal in PBE0. Its stresses are corrected for a coarse k-mesh by runs of r²SCAN."], "in_general": "The crystal is strained slightly along each independent direction, in the hybrid that relaxed it and its own magnetic order. Each cell's atoms are relaxed on a coarse k-mesh, and r²SCAN's change of stress on a fine one corrects for that, except in a magnetic or correlated insulator, or where a strain nearly closes r²SCAN's gap. The moduli are Hill's means at 0 K. The DFT code relaxes the crystal and each strained cell's atoms, and gives the stresses. Our own scripts combine them and fit the constants."}, "notes": ["The DFT code strained the relaxed crystal in PBE0. Its stresses are corrected for a coarse k-mesh by runs of r²SCAN."], "values": {"bulk_modulus_in_GPa": 55, "shear_modulus_in_GPa": 48, "Young's_modulus_in_GPa": 112}, "structure": {"cell": {"a": 6.377}, "sites": [["Mg", "8c", 0.25, 0.25, 0.25], ["Ge", "4a", 0, 0, 0]], "relaxed_in": "PBE0", "starting_structure": "a measured one from the Crystallography Open Database"}, "notes_on_the_results": {"notes": ["Elastic constants in GPa (atoms relaxed under strains of about 1%): C₁₁ = 121, C₁₂ = 22.0, C₄₄ = 47.4.", "A polycrystal, by Hill's mean: bulk modulus 55.1 GPa, shear modulus 48.2 GPa, Young's modulus 112 GPa, Poisson's ratio 0.16.", "Held at the hybrid's lattice and not its own, and with its atoms relaxed, r²SCAN gives a bulk modulus of 54.7 GPa and a shear modulus of 49.1 GPa."]}, "run_times": {"this_calculation": ["r²SCAN relaxation in a fixed cell for the elastic constants (3 atoms, 16×16×16 k-mesh, 1 step): 4 s on 4 vCPUs (AMD EPYC).", "r²SCAN relaxation in a fixed cell for the elastic constants, 2 runs (3 atoms, 16×16×16 k-mesh, 3 steps): 26 to 29 s each on 16 vCPUs (AMD EPYC).", "PBE0 relaxation in a fixed cell for the elastic constants, 2 runs (3 atoms, 5×5×5 k-mesh, 1 step): 10 s each on 16 vCPUs.", "r²SCAN single point for the elastic constants, 4 runs (3 atoms): from 1 s (5×5×5 k-mesh) to 9 s (16×16×16 k-mesh) on 4 vCPUs, summing to 22 s.", "Together these used 22 vCPU-minutes."]}}